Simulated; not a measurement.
{"formula": "Sr4Ga(CN2)N3", "space_group": "P2_1/c", "property": "Bader charges", "method": {"name": "r²SCAN, with Bader's analysis of the density", "program": "our DFT code", "known_error": "In our tests on over 100 crystals, our DFT code's and VASP's mean charges of an element differed by 0.01 e in the median, and by about 0.3 e at most, in perchlorates, where our DFT code's match a calculation with all the electrons."}, "notes": ["Sites are numbered by element in the order of the structure's list, and are given only where an element's atoms differ by 0.05 e or more.", "A Bader charge is not an oxidation state: in a salt it's usually smaller, and in an alloy it also counts how the atoms share the space.", "Our own script averages the atoms' charges, and gives any maximum of the density on a bond between two like atoms of a non-metal or metalloid to those atoms.", "The remaining notes are on the crystal's structure and ground state.", "The gap in r²SCAN is typically 20 to 30% too narrow, by our tests."], "values": {"mean_charges_e": {"Sr": 1.49, "Ga": 1.2, "C": 1.62, "N": -1.75}, "charges_of_unlike_sites_e": {"Sr1": 1.45, "Sr2": 1.46, "Sr3": 1.5, "Sr4": 1.54, "N1": -1.82, "N2": -1.82, "N3": -1.84, "N4": -1.65, "N5": -1.64}, "mean_basin_volumes_Å3": {"Sr": 17.8, "Ga": 13.4, "C": 6.5, "N": 18.7}}, "structure": {"cell": {"a": 13.493, "b": 7.43, "c": 7.439, "beta": 97.99}, "sites": [["Sr", "4e", 0.0189, 0.2487, 0.4943], ["Sr", "4e", 0.1799, 0.5286, 0.7834], ["Sr", "4e", 0.3293, 0.1562, 0.6666], ["Sr", "4e", 0.3541, 0.6795, 0.5156], ["Ga", "4e", 0.1445, 0.5165, 0.2911], ["C", "4e", 0.4536, 0.0527, 0.2956], ["N", "4e", 0.0039, 0.5052, 0.2568], ["N", "4e", 0.2186, 0.6538, 0.1414], ["N", "4e", 0.2226, 0.1406, 0.9571], ["N", "4e", 0.3773, 0.0048, 0.3564], ["N", "4e", 0.4757, 0.6055, 0.2775]], "relaxed_in": "r²SCAN", "starting_structure": "a measured one from the Crystallography Open Database"}, "ground_state": {"method": "r²SCAN", "program": "our DFT code", "energy_above_hull_meV_per_atom": 0, "magnetic_order": "none"}, "run_times": {"this_property": ["Our DFT code, r²SCAN single point with Bader charges (44 atoms, 60 k-points): 29 s on 16 vCPUs (AMD EPYC)."]}}